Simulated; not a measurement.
{"formula": "SmRhBi", "space_group": "Pnma", "property": "relaxed structure and formation energy", "method": {"name": "r²SCAN", "program": "our DFT code", "known_error": "On compounds of trivalent lanthanides with 4f in the core in our tests, it missed measured volumes by 1.5% and five formation enthalpies by 0.1 eV per atom on average. Its competing phases and elements may have used one too. Put on one zero, their energies agreed within 0.13 meV per atom in nine of ten, but about one magnetic run in fifty ended in another state."}, "notes": ["A learned potential took the relaxation's first steps, and DFT finished it. No distortion of lower symmetry was looked for, except any that an order of spins or orbitals brings, so the crystal may be unstable against one.", "The values with spin–orbit coupling rest on a further run, with no atom moved. All the others leave it out. In our tests on four compounds of Pb, formation energies lay 0.12 eV per atom below measured enthalpies on average without the coupling, and 0.03 below with it. The coupling's change in the states at the Fermi level is from a coarse mesh of k-points, which in our tests left it up to 0.06 per eV per atom off.", "The hull is built from a list of measured and predicted phases of these elements, in the same method. Most of those were relaxed by a learned potential and then loosely by DFT, which in a few left the potential's cell as it was.", "The states at the Fermi level are averaged over about 0.1 eV.", "A real form can lie above another if it is made at high pressure or temperature. DFT can also misrank two forms, as r²SCAN puts rutile above anatase, and hcp Co above bcc.", "Sm is calculated as trivalent, with its 4f electrons held in the core, so their moment and levels are left out. Its PAW file is pslibrary's, regenerated with an added f projector that was set by agreement with VASP.", "Holding 4f in the core leaves false steps in formation energy from one lanthanide to the next. The energy above the hull mostly cancels these steps. A frozen 4f shell overstates the lanthanides' contraction. In our r²SCAN tests against measured cells, insulators' volumes were typically 2% too large with Pr or Nd and 1 to 2% too small with Dy to Tm, against 0.5% too large with Y, La or Lu.", "Its values with spin–orbit coupling are our DFT code's without it, plus the changes that VASP finds in r²SCAN, since our DFT code can't add it with our PAW files that hold 4f electrons in the core."], "values": {"formation_energy_eV_per_atom": -0.835, "energy_above_hull_meV_per_atom": 18, "band_gap_eV": 0.0, "states_at_fermi_level_per_eV_per_atom": 0.55, "unenhanced_sommerfeld_coefficient_mJ_per_K2_per_mol_of_atoms": 1.31, "density_g_per_cm3": 11.06, "volume_Å3_per_atom": 23.14, "magnetic_order_without_4f_moments": "none", "formation_energy_with_spin_orbit_eV_per_atom": -0.799, "band_gap_with_spin_orbit_eV": 0.0, "states_at_fermi_level_with_spin_orbit_per_eV_per_atom": 0.57, "dimensions_of_bonding": 3, "is_polar": false, "nearest_neighbours_Å": {"Rh–Bi": 2.73, "Sm–Rh": 3.07}, "neighbours": {"Sm": "6 Rh at 3.07 to 3.44 Å, 6 Bi (2 at 3.24, 3 at 3.34 and 1 at 3.39 Å) and 2 Sm at 3.77 Å", "Rh": "4 Bi (2 at 2.73, 1 at 2.75 and 1 at 2.89 Å) and 6 Sm at 3.07 to 3.44 Å", "Bi": "4 Rh (2 at 2.73, 1 at 2.75 and 1 at 2.89 Å) and 6 Sm (2 at 3.24, 3 at 3.34 and 1 at 3.39 Å)"}, "shortest_distances_of_other_pairs_Å": {"Bi–Bi": 3.91}, "lowest_mixture_of_other_formulas": [{"formula": "Sm4Rh7Bi6", "space_group": "Im-3m", "share_of_atoms": 0.515, "formation_energy_eV_per_atom": -0.66, "structure_is_by_analogy": true}, {"formula": "SmBi", "space_group": "Fm-3m", "share_of_atoms": 0.303, "formation_energy_eV_per_atom": -1.186, "structure_is_from": "the Materials Project"}, {"formula": "SmRh2", "space_group": "Fd-3m", "share_of_atoms": 0.182, "formation_energy_eV_per_atom": -0.754, "structure_is_from": "the Materials Project"}], "energy_above_that_mixture_meV_per_atom": 2}, "structure": {"cell": {"a": 7.37, "b": 4.703, "c": 8.011}, "sites": [["Sm", "4c", 0.0124, 0.25, 0.1995], ["Rh", "4c", 0.2959, 0.25, 0.9196], ["Bi", "4c", 0.1876, 0.25, 0.591]], "relaxed_in": "r²SCAN", "before_relaxation": {"source": "a calculated one from the Materials Project", "space_group": "Pnma", "cell": {"a": 7.378, "b": 4.729, "c": 7.985}, "sites": [["Sm", "4c", 0.0128, 0.25, 0.1985], ["Rh", "4c", 0.2951, 0.25, 0.9215], ["Bi", "4c", 0.1866, 0.25, 0.5914]]}}, "notes_on_the_results": {"notes": ["The formation energy is relative to rhombohedral Sm, fcc Rh and rhombohedral Bi.", "The crystal lies 18 meV per atom above another structure of this formula, one from our own calculations in space group F-43m. That structure has a formation energy of −0.852 eV per atom and 24.8 Å³ per atom, and is listed with 24 atoms in its primitive cell. On its own mesh of k-points, that structure's gap is zero in r²SCAN.", "The relaxed crystal is itself among the listed phases, one from the Materials Project, and the Materials Project or the COD lists a sample in its space group.", "No lower state came from starting with parallel or opposed spins."]}, "run_times": {"relaxation_and_ground_state": ["The learned potential PET-OMat, first guess at the structure, which DFT may not use (12 atoms): 10 s on 4 vCPUs (AMD EPYC).", "Our DFT code, r²SCAN single point, 7 runs (12 atoms): from 16 s (128 k-points, light settings) to 50 s (128 k-points, spin-polarised, light settings) on 4 vCPUs (AMD EPYC), summing to 3.8 min.", "Our DFT code, r²SCAN single point, 4 runs: from 13 s (12 atoms, 320 k-points) to 28 s (24 atoms, 64 k-points, spin-polarised, light settings) on 16 vCPUs (AMD EPYC), summing to 81 s.", "Our DFT code, r²SCAN relaxation (12 atoms, 144 k-points, 7 steps): 24 s on 16 vCPUs (AMD EPYC).", "Our DFT code, r²SCAN single point with band energies (12 atoms, 168 k-points, bands at 170 k-points): 13 s on 16 vCPUs (AMD EPYC)."]}}